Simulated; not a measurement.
{"formula": "Ag2S", "space_group": "Cmcm", "property": "elastic stiffness", "method": {"name": "r²SCAN, from the stresses under strains of about 1% with the atoms relaxed, at 0 K", "program": "dft", "known_error": "In our tests of r²SCAN on semiconductors and insulators without moments, the bulk modulus was typically 6% from the measured one (167 crystals), and the shear modulus 4%, mostly too high (57)."}, "notes": ["The constants are the independent ones, in Voigt's notation, with x along a and y in the plane of a and b.", "The first three moduli are a polycrystal's, as Hill's means of Reuss's and Voigt's bounds, and they give the sound speeds and the Debye temperature. The hydrostatic bulk modulus is a single crystal's, in the limit of zero pressure. The minimum conductivity is Cahill's estimate of what vibrations alone would carry in the same solid fully disordered, at high temperature, and isn't the crystal's.", "An elastically stable crystal can still have unstable vibrations.", "The remaining notes are on the crystal's structure and ground state.", "r²SCAN puts Cu's and Ag's filled d levels too high, so such a compound's gap is typically 0.6 to 1.1 eV too narrow, and can close."], "caution": "Some of these results are doubtful; see the notes after them.", "structure": {"cell": {"a": 4.761, "b": 6.962, "c": 7.379}, "sites": [["Ag", "4a", 0, 0, 0], ["Ag", "4c", 0, 0.3869, 0.25], ["S", "4c", 0, 0.775, 0.25]], "relaxed_in": "r²SCAN", "starting_structure": "a calculated one from the Materials Project"}, "values": {"bulk_modulus_GPa": 35.8, "shear_modulus_GPa": 9.3, "young_modulus_GPa": 25.7, "poisson_ratio": 0.38, "elastically_stable": true, "elastic_constants_GPa": {"C11": 118, "C12": 55.9, "C13": 31.8, "C22": 50.8, "C23": 19.2, "C33": 30.7, "C44": 5.2, "C55": 8.4, "C66": 8.5}, "density_g_per_cm3": 6.73, "hydrostatic_bulk_modulus_GPa": 25.6, "bulk_modulus_bounds_GPa": [25.6, 45.9], "shear_modulus_bounds_GPa": [8.1, 10.6], "universal_anisotropy_index": 2.3, "bulk_over_shear_modulus": 3.84, "young_moduli_along_x_y_z_GPa": [51.4, 23.5, 21.4], "linear_compressibilities_along_x_y_z_per_TPa": [-7.46, 16.6, 29.9], "longitudinal_sound_speed_km_per_s": 2.68, "transverse_sound_speed_km_per_s": 1.18, "mean_sound_speed_km_per_s": 1.33, "debye_temperature_K": 145, "minimum_lattice_thermal_conductivity_W_per_m_K": 0.38}, "measured": ["Measured on Ag2S (α, monoclinic, P21/c): Debye temperature 70 K.", "Measured on Ag2S (acanthite/argentite): density 7.248 g/cm³.", "Measured on Ag2S (acanthite (Ag2S III, monoclinic), P21/c): density 7.248 g/cm³ (298 K, X-ray diffraction).", "Measured on Ag2S (acanthite, monoclinic, P21/c): density 7.317 g/cm³."], "ground_state": {"method": "r²SCAN", "program": "dft", "energy_above_hull_meV_per_atom": 0, "magnetic_order": "none"}, "notes_on_the_results": {"notes": ["The crystal is so anisotropic that its polycrystal's bulk modulus, and what follows from that, is only a rough guide.", "The remaining notes are on the crystal's structure and ground state.", "The crystal's relaxation began in space group P2_1/c with 12 atoms in the primitive cell, and ended within 0.03 Å of the higher symmetry of space group Cmcm.", "Only estimates put some other structures of this formula higher, so one may still be lower. They rest partly on a stored DFT result in the DFT code's r²SCAN+rVV10, shifted by a fit to the scale of the DFT code's r²SCAN, and partly on a structure that a learned potential relaxed, and DFT didn't."]}, "run_times": {"this_property": ["r²SCAN relaxation in a fixed cell for the elastic constants, 7 runs (6 atoms, 144 k-points): from 8 s (1 step) to 17 s (3 steps) on 4 vCPUs (AMD EPYC), summing to 1.7 min."]}}